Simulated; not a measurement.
{"formula": "CaFeSi", "space_group": "P4/nmm", "property": "altermagnetism and spin splitting", "method": {"name": "r²SCAN", "program": "dft", "known_error": "Its classing of a given order agreed with a second analysis for all 137 antiferromagnets in our tests, so it is as sure as the calculated order and structure."}, "notes": ["In the calculated order, spins are opposed in half of the Fe–Fe pairs at 2.92 Å and in all at 4.13 Å. The real crystal's pattern can be another.", "The remaining notes are on the crystal's structure and ground state.", "r²SCAN puts the magnetic metals Cr, Fe and Co too low in energy beside many of their compounds, so one that has been made can seem unstable, most of all where that element is among its competing phases.", "r²SCAN can give a metal moments that are too large, or that the real one lacks, and can choose the wrong order."], "caution": "The crystal's structure or ground state is in some doubt; see the notes after the results.", "structure": {"origin_choice": 2, "cell": {"a": 4.133, "c": 6.747}, "sites": [["Ca", "2c", 0.25, 0.25, 0.3273], ["Fe", "2a", 0.75, 0.25, 0], ["Si", "2c", 0.25, 0.25, 0.8124]], "relaxed_in": "r²SCAN", "starting_structure": "a calculated one, made by putting other elements into a structure from the Materials Project or the Crystallography Open Database and relaxing it with the learned potential PET-OMat"}, "values": {"is_altermagnet": false, "largest_spin_moment_within_a_sphere_μB": 2.56}, "ground_state": {"method": "r²SCAN", "program": "dft", "energy_above_hull_meV_per_atom": 50, "magnetic_order": "antiferromagnetic"}, "notes_on_the_results": {"notes": ["It isn't an altermagnet, since a translation takes one spin's atoms to the other's, which makes the two spins' bands the same at every k-point. None of the orders that were searched is one.", "The remaining notes are on the crystal's structure and ground state.", "In its magnetic order, a distortion strains the crystal by up to 1.4%, which is averaged out in the structure that is given."]}}